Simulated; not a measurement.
{"property": "capture of carriers at a defect's level", "host": "monoclinic HfO₂", "formula": "HfO2", "space_group": "P2_1/c", "defect": "F on a site of O next to La on a site of Hf", "symbol": "F_O–La_Hf", "level": "(+2/+1)", "lies_on": "site 2 of O's 2 kinds (3 Hf at a mean 2.08 Å in the crystal)", "series": ["Capture at the levels of F_O–La_Hf in monoclinic HfO₂", "Capture at the (+2/+1) level of F_O in monoclinic HfO₂, alone and with a neighbouring defect", "Capture at the (+2/+1) level of La_Hf in monoclinic HfO₂, alone and with a neighbouring defect"], "method": "Every value is calculated by DFT, and not measured, in our plane-wave PAW DFT code. Each is under its method's name: the screened hybrid HSE06; DD-r²SCAN, which is r²SCAN with a share of 1/ε∞ = 0.22 of unscreened exact exchange; the middle-range hybrid HISS; or plain r²SCAN, whose gap is too narrow. The cell has 144 sites, on r²SCAN's lattice, with one mean-value k-point and smooth cutoffs centred on 510 eV (HSE06 and HISS) and 570 eV (DD-r²SCAN and r²SCAN). Each charge's start came from a search of many sites, shapes and spins in r²SCAN and HSE06, on an earlier build. HSE06 relaxed those starts. To find two states that a downhill path joins, one charge's structure is then given the other charge and relaxed. Each method relaxed both states at those spins, and followed each along the line through the minima, with closed shells kept unpolarised. Lower electronic states were searched for at both minima's structures, and not at the other points. The points take a looser SCF tolerance than the default, which moved a test's energy by under 0.2 meV. Where the carrier leaves its orbital on the defect, the difference of the two curves is extended as a straight line. Levels have Kumagai and Oba's correction (Phys. Rev. B 89, 195205), and count from that method's own band edges. The ions beyond the cell are added, as a second vibration that a point charge displaces, to the relaxation energies, Huang–Rhys factors, light, barriers and cross-sections. Cross-sections follow Alkauskas, Yan and Van de Walle (Phys. Rev. B 90, 075202), on each method's anharmonic curves. All take HSE06's electron–phonon coupling with the bands within 26 meV of the edge, uncorrected for the cell's charge, and a point charge's Sommerfeld factor at HSE06's harmonic mean mass. That analysis is by our own code. There is no spin–orbit coupling, dispersion term, vibrational entropy or narrowing of the gap by vibrations.", "lab_check": {"result": "This kind missed most of the marks that were set before it was compared with measurements. Only its levels passed. The figures are HSE06's, mostly for Si, Ge and GaN, and no gate oxide or silicon nitride was checked.", "levels": "Passed in HSE06 and DD-r²SCAN, and missed in the other two. 55 of 57 were found, and missed by 0.13 eV on average (10% of the gap), and by up to 0.67. DD-r²SCAN's missed by 0.13, HISS's by 0.18 and r²SCAN's by 0.28. Differences within a host missed by 0.14 eV, which is 90% of their mean size, though those over 0.2 eV had the right sign in 93% of pairs. The only three in oxides (Ga₂O₃ and ZnO) were all about 0.4 eV too shallow (34 to 71% of their depth). HSE06's gaps of GaN and AlN are 8% too narrow, and the other hybrids' 5 to 16% too wide. Oxides' gaps may be further off.", "relaxation_energies": "Missed. 20 were too large by 0.17 eV on average (53% of the measured mean), as an offset and not a factor, and the other hybrids' were larger still. In GaN about 0.07 eV of that comes from how the measured ones are defined. Changes within a host were good to 28%, and those over 0.1 eV had the right sign in 96% of pairs. Ten phonon energies were 37% too low, largely as they leave out the ions beyond the cell.", "light": "Missed. All 16 energies were too low, by 0.45 eV on average (17%; DD-r²SCAN's missed by 12% and HISS's by 11%) and by up to 1.3 in ZnO, though changes over 0.2 eV within a host all had the right sign. Ten widths in GaN were within 11% on average, but their order was unreliable.", "cross_sections": "Missed badly. 30 of 44 got a value. The 16 that release under three times their relaxation energy were off by a median factor of 10, and by up to 10⁵. The other 14 were off by a median factor of about 6,000, and by up to 10¹⁰ or more, nearly all too low, as were all 7 at attractive centres.", "barriers": "Missed. The cross-sections' own had a value for only 11, which missed by 0.02 eV on average, or as much as their size. Of the 16 classical barriers on the curves, 8 were under 0.1 eV, and the rest were 0.12 to 2.3 eV. So a high barrier or a small cross-section here doesn't show that the real capture is slow."}, "known_error": "A random sample, of 69 levels of 25 defects, was repeated in HSE06 in a cell about twice as large, at one k-point. In gaps over 2 eV the levels moved by 0.3% of the gap on average, the relaxation energies by 1.5% of their mean and the barriers by 5% of theirs. In narrower gaps those were 1.3%, 7% and 27%, the last mostly in a few cases. Cross-sections typically moved under twofold, but at worst by over 10⁵ (in Ge). By the later, fuller set of those repeats, about one in nine distances between the minima, and one in seven Huang–Rhys factors, moved by 10% or more. Searching 26 crossings in all coordinates changed their barriers by about 20% of their mean, and lowered 5 by over 0.1 eV. In a small cell, VASP's HSE06 repeated 172 sums of the two relaxation energies to 0.3% of their mean in the wider gaps, and to 0.5% in the narrower. In one more it ended in another electronic state, and was 55% higher. A barrier that rests on an extended curve is rough. Searching 61 defects again, with three times the random moves, found a lower state at 7 of their 183 stable charges (4%).", "definitions": "Q is the mass-weighted distance along the straight line from the higher charge's minimum (x = 0) to the lower's (x = 1). A charge's relaxation energy is its energy at the other's structure above its own minimum. Its phonon energy is from the cell's curvature along Q about that minimum, and its Huang–Rhys factor counts the phonons in its relaxation. A barrier on the curves is the least classical energy at which the two states meet, with the carrier at its band's edge. Tunnelling or a crossing off the line can make a real activation energy far lower, and a repulsive centre's field adds to it. Marcus's is (released − λ)²/4λ, for the mean relaxation energy λ, where the two are within twofold. A capture is inverted if it releases more than the final charge's relaxation energy. Light's energies are vertical ones, between the level and that band's edge. They're given where they lie in the gap and both charges keep the carrier on the defect, and don't show that it glows. A width is at half height, for a Gaussian. It takes one vibration along the line for all those in the cell, and so is narrower than they would give wherever soft and stiff ones both take part. A cross-section is for direct capture by many phonons alone, into one final structure, and is the coefficient over √(3kT/m), with the density-of-states mass. It leaves out capture through excited or hydrogen-like states, other vibrations, Auger capture and light, so a real one can be far larger. The carrier is taken to be in its band, though many oxides trap holes by themselves. A host's atom between the sites, with an empty site beside it, has sometimes just swung aside by about 1 Å, with its bonds whole. A small v is a vacancy.", "notes_with_values_in_HSE06_unless_they_name_another_method": ["In this host HSE06 traps a hole with no defect, about 0.11 eV from its band's edge. So a defect binds one only by as much as its level is deeper than that.", "Some of these results are doubtful; see the notes after them."], "band_gap_eV": {"HSE06": 5.72, "DD-r²SCAN": 6.58, "HISS": 6.58, "r²SCAN": 4.59}, "level_above_valence_band_eV": {"HSE06": 0.25, "DD-r²SCAN": 0.74, "HISS": 0.76}, "distance_between_the_minima_u½Å": {"HSE06": 3.35, "DD-r²SCAN": 3.53, "HISS": 3.67}, "longest_move_of_an_atom_Å": {"HSE06": 0.15, "DD-r²SCAN": 0.16, "HISS": 0.16}, "part_of_each_relaxation_energy_from_ions_beyond_the_cell_eV": 0.28, "states": [{"charge": 2, "net_spin_μB": 2, "structure_in_HSE06": "One F lies on a 3-fold site of O, with 2 Hf at 2.08 to 2.23 Å, 1 La at 2.33 Å and 3 O at 2.44 to 2.65 Å. One La lies on a 7-fold site of Hf, with 1 F at 2.33 Å and 6 O at 2.33 to 2.43 Å. Those two atoms are 2.33 Å apart.", "relaxation_is_a_rough_one_from_an_extended_curve_in": "HSE06, DD-r²SCAN and HISS", "relaxation_energy_eV": {"HSE06": 1.05, "DD-r²SCAN": 1.13, "HISS": 1.35}, "phonon_energy_meV": {"HSE06": 25, "DD-r²SCAN": 26, "HISS": 26}, "Huang_Rhys_factor": {"HSE06": 34.0, "DD-r²SCAN": 36.0, "HISS": 44.0}}, {"charge": 1, "net_spin_μB": 1, "structure_in_HSE06": "One F lies on a 3-fold site of O, with 2 Hf at 2.08 to 2.23 Å, 1 La at 2.32 Å and 3 O at 2.43 to 2.64 Å. One La lies on a 7-fold site of Hf, with 6 O at 2.28 to 2.43 Å and 1 F at 2.32 Å. Those two atoms are 2.32 Å apart.", "relaxation_energy_eV": {"HSE06": 1.28, "DD-r²SCAN": 1.39, "HISS": 1.48}, "phonon_energy_meV": {"HSE06": 28, "DD-r²SCAN": 28, "HISS": 28}, "Huang_Rhys_factor": {"HSE06": 39.0, "DD-r²SCAN": 43.0, "HISS": 46.0}}], "electron_capture": {"reaction": "F_O–La_Hf(+2) + e⁻ → F_O–La_Hf(+1)", "centre": "attractive", "energy_released_eV": {"HSE06": 5.47, "DD-r²SCAN": 5.84, "HISS": 5.81}, "barrier_rests_on_an_extended_curve_in": "HSE06, DD-r²SCAN and HISS", "barrier_on_the_curves_eV": {"HSE06": "over 2.5", "DD-r²SCAN": "over 2.5", "HISS": "over 2.5"}, "Marcus's_barrier_eV": {"HSE06": "over 2.5", "DD-r²SCAN": "over 2.5", "HISS": "over 2.5"}, "emitted_light_eV": {"HSE06": 4.19, "DD-r²SCAN": 4.45, "HISS": 4.33}, "its_width_at_0_K_eV": {"HSE06": 0.54, "DD-r²SCAN": 0.54, "HISS": 0.55}, "doubts_on_the_cross_section": "In HSE06 the capture releases over three times its relaxation energy, where one vibration gives far too little, and other routes usually take over. An attractive centre often captures much faster through its hydrogen-like states.", "direct_multiphonon_cross_section_at_300_K_cm²": {"HSE06": "under 1e-24", "DD-r²SCAN": "under 1e-24", "HISS": "under 1e-24"}, "in_HSE06": {"coupling_eV_per_u½Å": 0.016, "coupling_taken_at": "F_O–La_Hf(+2)", "Sommerfeld_factor_at_300_K": 21.0}}, "hole_capture": {"reaction": "F_O–La_Hf(+1) + h⁺ → F_O–La_Hf(+2)", "centre": "repulsive", "energy_released_eV": {"HSE06": 0.25, "DD-r²SCAN": 0.74, "HISS": 0.76}, "barrier_rests_on_an_extended_curve_in": "HSE06, DD-r²SCAN and HISS", "barrier_on_the_curves_eV": {"DD-r²SCAN": 0.04, "HISS": 0.07}, "Marcus's_barrier_eV": {"HSE06": 0.18, "DD-r²SCAN": 0.05, "HISS": 0.08}, "absorbed_light_that_frees_the_carrier_eV": {"HSE06": 1.53, "DD-r²SCAN": 2.13, "HISS": 2.25}, "direct_multiphonon_cross_section_at_300_K_cm²": {"HSE06": 3.6e-19, "DD-r²SCAN": 5.7e-17, "HISS": 1.6e-17}, "its_range_among_the_hybrids_in_decades": 2.2, "in_HSE06": {"coupling_eV_per_u½Å": 0.061, "coupling_taken_at": "F_O–La_Hf(+2)", "Sommerfeld_factor_at_300_K": 0.0014, "coefficient_at_300_K_cm³_per_s": 2.4e-12, "cross_section_cm²": {"150 K": 1.8e-21, "450 K": 3.9e-18}, "its_activation_energy_near_300_K_eV": 0.17}}, "agreement_between_methods": {"the_level_lies": {"in the gap's lower half": "HSE06, DD-r²SCAN and HISS"}, "the_lower_barrier_on_the_curves_is": {"the hole's": "HSE06, DD-r²SCAN and HISS"}, "the_electron's_capture_is": {"inverted": "HSE06, DD-r²SCAN and HISS"}, "the_hole's_capture_is": {"not inverted": "HSE06, DD-r²SCAN and HISS"}, "range_of_λ_among_the_hybrids_as_percent_of_its_mean": 20}, "atoms_in_HSE06": {"orbital_that_takes_the_carrier": "By Löwdin's projections at x = 0.5 and one k-point, which can make like atoms differ, it has 57% on O11 (mostly p), 6% on O13 (mostly p) and 5% on O2 (mostly p), and 13% on the half of the atoms that is furthest from the defect.", "bonds_and_near_distances_that_change_most_Å_from_+2_to_+1": ["Hf4–O10 2.153 → 2.296", "Hf4–O11 2.202 → 2.060", "Hf3–O11 2.298 → 2.161", "O11–Hf5 2.134 → 2.018", "O14–Hf5 2.149 → 2.228", "Hf5–O15 2.087 → 2.166"], "columns": "atom | place at x = 0, in Å from the defect's middle | move to x = 1, in Å | moments at x = 0 and 1, in μB | Bader charges likewise", "nearest_atoms": ["F1 | 0.59 0.94 -0.33 | -0.01 0.01 -0.01 | 0.00 0.00 | -0.81 -0.81", "La1 | -0.59 -0.94 0.33 | 0.00 0.03 0.02 | 0.04 0.04 | 2.23 2.22", "Hf1 | 2.38 1.96 -0.04 | 0.00 0.00 -0.01 | 0.00 0.00 | 2.78 2.77", "Hf2 | -0.22 1.52 -2.33 | -0.03 -0.03 -0.01 | 0.00 0.00 | 2.79 2.78", "O1 | 1.55 -1.79 0.73 | -0.01 -0.01 0.00 | 0.45 0.46 | -1.07 -1.07", "O2 | -1.58 -2.37 -1.23 | 0.12 0.01 0.05 | 0.06 0.00 | -1.36 -1.39", "O3 | -1.86 -2.43 1.62 | 0.00 0.01 0.01 | 0.00 0.00 | -1.39 -1.39", "O4 | 0.16 -0.05 2.37 | 0.00 0.00 0.03 | 0.01 0.01 | -1.34 -1.35", "O5 | -2.27 0.40 1.41 | -0.01 0.01 0.02 | 0.01 0.01 | -1.39 -1.39", "O6 | -1.73 0.38 -1.35 | -0.03 -0.02 0.01 | 0.01 0.01 | -1.39 -1.40", "O7 | 1.52 2.53 -1.93 | -0.01 -0.01 -0.02 | 0.00 0.00 | -1.36 -1.36", "O8 | 1.07 3.35 0.67 | 0.01 -0.01 -0.02 | 0.00 0.00 | -1.35 -1.36", "Hf3 | -2.97 -3.43 0.00 | 0.00 0.05 -0.07 | 0.00 0.00 | 2.77 2.77", "Hf4 | -2.40 -1.07 -2.75 | -0.08 -0.11 0.06 | 0.00 0.00 | 2.78 2.77", "O9 | -4.07 -1.84 0.63 | 0.00 0.02 0.03 | 0.03 0.00 | -1.34 -1.36", "O10 | -1.35 0.40 -3.92 | 0.00 0.00 0.01 | 0.00 0.00 | -1.40 -1.40", "O11 | -3.81 -2.56 -1.95 | 0.08 -0.09 0.00 | 0.75 0.00 | -0.85 -1.35", "O12 | -4.17 -0.10 -2.93 | 0.00 0.03 -0.03 | 0.04 0.00 | -1.34 -1.36", "O13 | -4.15 -5.18 -2.97 | -0.02 -0.08 0.01 | 0.04 0.00 | -1.34 -1.36", "O14 | -6.51 -4.83 -3.88 | 0.02 0.02 0.00 | 0.00 0.00 | -1.40 -1.41", "Hf5 | -5.50 -3.83 -2.26 | 0.12 0.07 0.02 | 0.01 0.00 | 2.76 2.77", "O15 | -6.97 -4.92 -1.26 | 0.03 0.02 0.00 | 0.00 0.00 | -1.40 -1.41"]}, "curves_in_HSE06": {"columns": "x | Q in u½Å | the cell's energy in eV above its own minimum, of F_O–La_Hf(+2) | of F_O–La_Hf(+1). Brackets mark a point that the curve leaves out, as one charge's electrons are changing their state there or before it, and a dash one that wasn't obtained.", "points": ["-1.70 | -5.69 | 2.604 | –", "-1.26 | -4.21 | 1.404 | –", "-0.83 | -2.79 | 0.607 | –", "-0.43 | -1.42 | 0.155 | (1.580)", "0.00 | 0.00 | 0.000 | 1.000", "0.25 | 0.84 | 0.049 | 0.571", "0.50 | 1.67 | 0.184 | 0.258", "0.75 | 2.51 | (0.355) | 0.066", "1.00 | 3.35 | (0.441) | 0.000", "1.37 | 4.58 | (0.589) | 0.147", "1.74 | 5.81 | (1.029) | 0.611", "2.11 | 7.05 | (1.801) | 1.412", "2.48 | 8.31 | (2.972) | 2.613"]}, "host_crystal": {"primitive_cell_Å": ["5.1136 0.0000 -0.0068", "0.0000 5.1816 0.0000", "-0.8647 0.0000 5.2237"], "supercell_matrix": [[-1, 2, -1], [1, 2, 1], [2, -1, -1]], "nearest_image_Å": 12.4, "means_over_directions_in_r²SCAN": {"optical_permittivity": 4.55, "static_permittivity": 17.6, "mean_longitudinal_optical_phonon_meV": 83}, "masses_of_one_band_and_valley_in_HSE06": {"electron": {"density_of_states": 1.6, "harmonic_mean": 1.3}, "hole": {"density_of_states": 3.1, "harmonic_mean": 2.7}}}, "notes_on_the_results": {"notes_with_values_in_HSE06_unless_they_name_another_method": ["The search for starts, in HSE06 or r²SCAN, met a state well under its own lowest F_O–La_Hf(+2), at this charge or another, in which the host had rearranged further or another defect had formed. That state wasn't taken as a start.", "In r²SCAN a carrier spread over the cell on relaxing, so there are no values.", "With no defect, this host traps two holes in HSE06 as an O–O bond, and this level is little deeper than that, if at all. "]}, "run_times": ["HSE06 relaxation and search for lower electronic states in our DFT code, 3 runs (144 atoms): 42 to 61 s each on one H100.", "HSE06 in our DFT code: both charges' relaxations, the points of both curves, and the searches for lower electronic states (144 atoms): 317 s on one H100.", "HSE06 relaxation of the perfect supercell, and band edges in the primitive cell, in our DFT code (144 atoms): 19 s on one H200.", "HSE06 electron–phonon couplings with the band edges in our DFT code (144 atoms): 121 s on one H100.", "DD-r²SCAN in our DFT code: both charges' relaxations, the points of both curves, and the searches for lower electronic states (144 atoms): 487 s on one H100.", "DD-r²SCAN relaxation of the perfect supercell, and band edges in the primitive cell, in our DFT code (144 atoms): 26 s on one H200.", "HISS in our DFT code: both charges' relaxations, the points of both curves, and the searches for lower electronic states (144 atoms): 442 s on one H100.", "HISS relaxation of the perfect supercell, and band edges in the primitive cell, in our DFT code (144 atoms): 49 s on one H200.", "r²SCAN in our DFT code: both charges' relaxations, the points of both curves, and the searches for lower electronic states (144 atoms): 1,755 s on 32 vCPUs (Intel Xeon 6975P-C).", "r²SCAN relaxation of the perfect supercell, and band edges in the primitive cell, in our DFT code (144 atoms): 21 s on 32 vCPUs (AMD EPYC)."]}